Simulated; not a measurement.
{"formula": "Tl4CdI6", "space_group": "P4/mnc", "property": "relaxed structure and ground state", "method": {"name": "MS2", "program": "VASP 6.6.1", "in_general": "The crystal is relaxed with density functional theory in VASP, a plane-wave PAW code, using MS2, a meta-GGA functional, with spin. DFT starts from a learned potential's guess (PET-MAD or PET-OMat) where that lies near the starting structure, and from the starting structure too where the guess goes far. A few collinear magnetic orders are tried wherever a moment survives, and the relaxation keeps the starting symmetry unless such an order lowers it. All this is at 0 K, for perfectly ordered crystals, without zero-point energy, spin–orbit coupling, a Hubbard U or long-range dispersion forces. VASP gives the energies, forces and stresses, and our own optimiser moves the atoms and the cell, with the stress corrected for the finite cutoff. In our tests, runs on one structure settled in states up to 0.17 eV per atom apart, and volumes were up to 8% too small.", "caveats": ["Spin–orbit coupling, which is left out, may narrow this gap. In our tests on 202 insulators with thallium, pooled over methods from PBE and r²SCAN to hybrids and G₀W₀, it took 0.15 eV off the gap in the median, and up to 1.0."]}, "structure": {"cell": {"a": 9.159, "c": 9.745}, "sites": [["Tl", "8g", 0.1487, 0.6487, 0.25], ["Cd", "2a", 0, 0, 0], ["I", "4e", 0, 0, 0.2915], ["I", "8h", 0.1377, 0.31, 0]], "relaxed_in": "MS2", "starting_structure": "a measured one from the Crystallography Open Database", "before_relaxation": {"space_group": "P4/mnc", "cell": {"a": 9.229, "c": 9.605}, "sites": [["Tl", "8g", 0.1466, 0.6466, 0.25], ["Cd", "2a", 0, 0, 0], ["I", "4e", 0, 0, 0.289], ["I", "8h", 0.1411, 0.3157, 0]]}}, "values": {"volume_Å3_per_atom": 37.16, "density_g_per_cm3": 6.87, "formation_energy_eV_per_atom": -0.585, "band_gap_eV": 2.2, "least_direct_gap_eV": 2.2, "magnetic_order": "none"}, "measured": ["Measured at an unlisted temperature: a = 9.229 Å and c = 9.605 Å (Wang et al., Crystal Growth & Design, 2014; COD 4510234). The relaxed volume is 0.1% smaller. In the measured cell, the relaxed fractional coordinates put every atom within 0.07 Å of its measured place."], "notes_on_the_results": {"notes": ["Relaxed Tl₄CdI₆: space group P4/mnc, 22 atoms in the primitive cell, 37.16 Å³ per atom, 6.87 g/cm³", "Neighbours: Tl has 8 I at 3.46 to 3.95 Å and 1 Tl at 3.85 Å. Cd has 6 I (2 at 2.84 and 4 at 3.11 Å) [CdI₆ octahedron]. I1 has 1 Cd at 2.84 Å and 4 Tl at 3.52 Å. I2 has 1 Cd at 3.11 Å and 6 Tl (2 at 3.46, 2 at 3.60 and 2 at 3.95 Å).", "Formation energy: −0.585 eV per atom, from hcp Tl (space group P6_3/mmc), hcp Cd (space group P6_3/mmc) and solid I₂ (space group Cmce).", "Magnetism: no moments survive from a start with parallel spins.", "Band gap (MS2): 2.20 eV, direct, at Γ. Spin–orbit coupling, which is left out, may narrow this gap. In our tests on 202 insulators with thallium, pooled over methods from PBE and r²SCAN to hybrids and G₀W₀, it took 0.15 eV off the gap in the median, and up to 1.0."]}, "run_times": {"this_calculation": ["VASP, MS2 single point (22 atoms, 8 k-points, spin-polarised, light settings): 13 min on 4 vCPUs (AMD EPYC).", "The learned potential PET-OMat, finite-difference Hessian to precondition DFT's relaxation, 2 runs (22 atoms): 10 to 11 s each on 4 vCPUs.", "VASP, MS2 relaxation, 2 runs (22 atoms): 13 min (8 k-points, 4 steps) and 16 min (36 k-points, 3 steps) on 16 vCPUs (AMD EPYC).", "VASP, MS2 single point with band energies (22 atoms, 3×3×3 k-mesh, bands at 57 k-points): 34 min on 16 vCPUs (AMD EPYC).", "Together these used 18 vCPU-hours."]}}